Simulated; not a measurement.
{"formula": "MgPt6Zn5", "space_group": "Immm", "property": "orbital make-up of the electronic states", "method": {"name": "r²SCAN, with Löwdin's projections of the states", "program": "our DFT code", "known_error": "In our tests on 61 crystals, our DFT code and VASP agreed within 0.05 eV on a centre and 1 point on a share nine times in ten, but another choice of orbitals often changes a share by 10 to 60% of itself, and typically moves a centre by 0.1 eV, or by 0.3 for an early metal's d and 0.7 for a metal's p."}, "notes": ["Our DFT code projects the states on free atoms' orbitals, made orthogonal by Löwdin's method, and our own script averages over energy, so counts and shares are approximate.", "A shell's centre is the mean energy of the middle 80% of its filled states, over all its element's atoms, and its marks are the means around their 10% and 90% points. Its count includes its share of the bonds, so a formally empty shell has one too.", "In our tests against measurement (in arXiv:1505.05245 and arXiv:2007.11150), r²SCAN put the d states of Zn and Cd 1.6 to 3.2 eV too high.", "Energies are from the Fermi level, and states are counted down to −12 eV, or −17 for Zn 3d. A shell may have gaps between its marks, so its centre is a mean and needn't be a level. Weight in a distant band can pull a mark far out, and the centre too.", "Densities of states are of both spins, and are converged to about 5%, except beside narrow peaks and in dips. Those at the Fermi level are averaged over about 0.1 eV, so beside a steep edge they take in its tail.", "These states are calculated without spin–orbit coupling, which would split Pt 5d."], "caution": "Some of these results are doubtful; see the notes after them.", "values": {"filled_shells": {"Pt 5d": {"electrons_per_atom": 9.3, "centre_eV": -3.36, "lower_mark_eV": -5.9, "upper_mark_eV": -1.6}, "Zn 3d": {"electrons_per_atom": 10.0, "centre_eV": -7.38, "lower_mark_eV": -7.8, "upper_mark_eV": -6.3}}, "states_at_the_fermi_level_per_eV_per_atom": 0.22, "mean_states_per_eV_per_atom_in_ranges_from_the_fermi_level": {"−1.5 to 0 eV": 0.35, "−0.3 to 0 eV": 0.22, "0 to 0.3 eV": 0.2, "0 to 1.5 eV": 0.24}, "shares_at_the_fermi_level_percent": {"Pt 5d": 41, "Zn 3d": 2, "the rest": 57}, "states_at_the_fermi_level_per_eV_per_atom_of_its_element": {"Pt 5d": 0.18, "Zn 3d": 0.008}}, "structure": {"cell": {"a": 4.053, "b": 6.974, "c": 12.17}, "sites": [["Mg", "2a", 0, 0, 0], ["Pt", "4h", 0, 0.2419, 0.5], ["Pt", "8l", 0, 0.2541, 0.1679], ["Zn", "2d", 0.5, 0, 0.5], ["Zn", "4i", 0, 0, 0.3306], ["Zn", "4j", 0.5, 0, 0.1636]], "relaxed_in": "r²SCAN", "starting_structure": "a calculated one from the Alexandria database"}, "ground_state": {"method": "r²SCAN", "program": "our DFT code", "energy_above_hull_meV_per_atom": 0, "magnetic_order": "none"}, "notes_on_the_results": {"notes": ["Within 1.5 eV of the Fermi level the density of states, per eV and atom and averaged over about 0.1 eV, is highest (0.77) at the lower end of that range. Within 1.5 eV of the Fermi level it is lowest (0.18) at +0.45 eV.", "The rest of the states lies in shells that aren't named, such as most elements' outer s, or in no orbital, as between the atoms. At the Fermi level it is so large that the named shells are a poor description. Most metals' empty p shells aren't projected on, so their neighbours' counts and shares take in part of that weight."]}, "run_times": {"this_property": ["Our DFT code, r²SCAN single point with density of states (12 atoms, 9×9×9 k-mesh, 17×17×17 k-mesh for the density of states): 67 s on 16 vCPUs (AMD EPYC)."]}}